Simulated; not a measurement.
{"formula": "RbNa2TaSe4", "space_group": "I-42m", "property": "band gap under pressure", "method": {"name": "r²SCAN+rVV10, from cells of slightly less and more volume with the shape and atoms relaxed, at 0 K", "program": "dft", "known_error": "In our tests of r²SCAN on nine mostly stiff crystals without moments, the gap's dE/d ln V was on average 1.0 eV from the measured one and its dE/dP 7 meV per GPa, though a soft crystal's error per GPa can be many times that."}, "notes": ["The slopes leave out spin–orbit coupling, which can change them.", "The remaining notes are on the crystal's structure and ground state.", "The gap in r²SCAN+rVV10 is typically 20 to 30% too narrow, by our tests."], "caution": "Some of these results are doubtful; see the notes after them.", "structure": {"cell": {"a": 7.515, "c": 8.763}, "sites": [["Rb", "2a", 0, 0, 0], ["Na", "4d", 0, 0.5, 0.25], ["Ta", "2b", 0, 0, 0.5], ["Se", "8i", 0.187, 0.187, 0.3462]], "relaxed_in": "r²SCAN+rVV10", "starting_structure": "a calculated one from the Alexandria database"}, "values": {"gap_slope_with_pressure_meV_per_GPa": -20.3, "gap_slope_with_log_volume_eV": 0.42, "least_direct_gap_slope_with_log_volume_eV": 0.42, "hydrostatic_bulk_modulus_GPa": 20.5}, "ground_state": {"method": "r²SCAN+rVV10", "program": "dft", "energy_above_hull_meV_per_atom": 23, "band_gap_eV": 2.34, "band_gap_with_spin_orbit_eV": 2.27, "magnetic_order": "none"}, "notes_on_the_results": {"notes": ["With 2% less and more volume (steps of 0.02 in ln V), and the shape and atoms relaxed, the pressure changes by +0.43 and −0.39 GPa, which is a bulk modulus of 20.5 GPa. Each 1% of volume changes a by 0.20% and c by 0.60%.", "The r²SCAN+rVV10 gap changes by −8 meV when squeezed and by +8 meV when stretched, so dE/d ln V is 0.42 eV and dE/dP is −20.3 meV per GPa.", "The gap stays direct, so the least direct gap has nearly the same slope.", "Its elastic constants didn't settle whether the structure is mechanically stable, and these results are for it with its symmetry kept.", "A slope of under 1 eV in the volume is within the method's error, so even its sign is unsure."]}, "run_times": {"this_property": ["r²SCAN+rVV10 relaxation in a fixed cell, 5 runs (8 atoms, 192 k-points): from 10 s (2 steps) to 15 s (3 steps) on 16 vCPUs (Intel Xeon), summing to 61 s.", "r²SCAN+rVV10 single point with band energies, 3 runs (8 atoms, 45 k-points, bands at 25 k-points): 17 to 35 s each on 4 vCPUs (Intel Xeon), summing to 76 s.", "Together these used 21 vCPU-minutes."]}}